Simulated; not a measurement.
{"formula": "Sr3ScP3", "space_group": "P2_1/c", "property": "point defect", "of": {"defect": "O on P's site", "site": ["P", "4e", 0.3805, 0.0766, 0.6636]}, "method": {"name": "r²SCAN+rVV10 supercell at one k-point, searched from several starting structures in PBEsol, corrected for its size, and set against HSE06's band edges", "program": "VASP 6.6.1, with our DFT code for the band edges and the permittivity, and pydefect 0.10.1 for the correction"}, "notes": ["Charges from +1 to −1 were calculated, in a supercell of 56 atoms whose images lie 11.6 Å apart. There, at one mean-value k-point, away from Γ, VASP relaxed 13 defect structures with PBEsol, and then, with r²SCAN+rVV10, the best at each charge that the defect held. A relaxation stops, often at its first step in the second functional, once it is predicted to gain under 4 meV more in the first or 8 meV in the second, and that gain is counted. One that runs out of steps may have up to 50 meV left. The size correction (after Kumagai and Oba) uses a static permittivity of 13.9 to 14.9 by axis. Of three sites it is on the one that is lowest at a charge of +1, by 0.03 and 0.04 eV in PBEsol. Its other charges were started only there, and on another site its levels may differ.", "Only the nearest neighbours are listed, so longer bonds may be left out.", "The remaining notes are on the crystal's structure and ground state.", "The gap in r²SCAN+rVV10 is typically 20 to 30% too narrow, by our tests."], "caution": "Some of these results are doubtful; see the notes after them.", "values": {"host_band_gap_eV": 2.35, "stable_charges": [1, 0], "transition_levels": [{"charges": "+1/0", "above_valence_band_eV": 1.94, "below_conduction_band_eV": 0.41}], "formation_energy_with_fermi_level_at_valence_band_top_eV": {"+1": -0.5, "0": 1.44}, "formation_energy_with_fermi_level_in_mid_gap_eV": 0.67, "growth_for_these_energies": {"favours_the_defect": "most", "chemical_potentials_from_elements_at_0_K_eV": {"O": -5.98, "P": -2.57}, "in_equilibrium_with": ["the phases into which the crystal would decompose, in its place", "solid ScP from the Materials Project", "solid Sr₃P₂ from the Materials Project", "solid Sr₅P₃ (structure by analogy)", "solid SrSc₂O₄ from the Materials Project"]}, "unpaired_electrons": {"+1": 0, "0": 1}, "capture_of_a_carrier": {"charge_before": 0, "captures": "hole", "zero_phonon_line_eV": 1.94, "relaxation_energy_eV": 0.55, "mean_phonon_energy_meV": 30, "huang_rhys_factor": 18.5, "classical_barrier_to_nonradiative_capture_eV": 0.87, "emission_peak_if_radiative_eV": 1.39, "emission_width_at_300_K_eV": 0.42}}, "structure": {"cell": {"a": 8.717, "b": 7.664, "c": 12.157, "beta": 96.72}, "sites": [["Sr", "4e", 0.0901, 0.1666, 0.1269], ["Sr", "4e", 0.3125, 0.7356, 0.79], ["Sr", "4e", 0.4008, 0.2336, 0.9201], ["Sc", "4e", 0.1716, 0.5882, 0.0486], ["P", "4e", 0.0842, 0.0584, 0.3644], ["P", "4e", 0.2584, 0.6068, 0.5131], ["P", "4e", 0.3805, 0.0766, 0.6636]], "relaxed_in": "r²SCAN+rVV10", "starting_structure": "a calculated one from the Alexandria database"}, "ground_state": {"method": "r²SCAN+rVV10", "program": "our DFT code", "energy_above_hull_meV_per_atom": 33, "magnetic_order": "none"}, "notes_on_the_results": {"notes": ["Aligned by the mean electrostatic potential, HSE06's valence-band top lies 0.25 eV below r²SCAN+rVV10's, and its conduction-band bottom 0.22 eV above r²SCAN+rVV10's, whose gap is 1.89 eV with the supercell's settings. Unless it is said below, a deep level stays put while those edges move, so its depth changes by that edge's shift.", "At a charge of +1, it has 1 Sc at 1.97 Å and 2 Sr at 2.52 to 2.68 Å, where P had 1 Sc at 2.50 Å and 3 Sr at 2.93 to 3.20 Å (of which 1 Sr is now 3.88 Å away), and lies 0.8 Å off the site, and one Sr atom has moved 0.7 Å towards the defect's site. At a charge of 0, with one unpaired electron and 55% of the atoms' spin on one Sc, two Sr and one O, it has 1 Sc at 1.96 Å and 3 Sr at 2.46 to 2.61 Å, where P had 1 Sc at 2.50 Å and 3 Sr at 2.93 to 3.20 Å (of which 1 Sr is now 4.21 Å away), and lies 1.2 Å off the site, and one Sr atom has moved 0.9 Å towards the defect's site.", "These energies put the crystal 13 meV per atom above its competing phases of other formulas, which is within the functional's error, so it is taken as level with them, which narrows the chemical potentials' range or fixes them.", "At a charge of 0 the defect can capture a hole from the valence-band top, which frees 1.94 eV. The atoms then move, by 3.3 amu^½ Å in mass-weighted distance, and give 0.55 eV to phonons, so the emission peaks at 1.39 eV. Of that relaxation, 0.14 eV is the correction for the cell's size, mostly for the ions' polarisation beyond it. The motion and its forces are only those within the cell. By the forces that set off that motion, the phonons' mean energy is 30 meV, and so the Huang–Rhys factor is 18. That makes the band 0.30 eV wide at half its height in the cold, and 0.42 eV at 300 K. The two states' parabolas cross 0.87 eV up, which is the classical barrier to capture without light. Any error in HSE06's gap passes into these energies. Stiff modes rule the phonons' mean energy, so the Huang–Rhys factor is a lower bound. In our tests in GaN, this method's emission peaks were 0.15 to 0.9 eV too low.", "At a charge of −1 the extra electrons spread widely from each of the search's usual starting structures that settled in PBEsol, whose conduction band lies too low. So four distorted starting structures were relaxed again at a k-point where that band lies 0.10 eV higher. None gave a settled structure with those electrons localised in the gap. A DX centre isn't ruled out.", "O₂ is taken as no richer than at 1000 K and 1 bar, and all else is at 0 K. With the Fermi level less than 0.50 eV above the valence-band top its energy is below zero, so it would form until it had pushed the Fermi level back.", "The remaining notes are on the crystal's structure and ground state.", "The crystal lies 33 meV per atom above another structure of this formula, one built by analogy with a form of Sr₃InP₃, in space group Pnma."], "on_the_method": {"known_error": "Twenty donors' levels were 0.15 eV from measured ones on average, but the seven deeper than 0.1 eV were 0.4 off and the worst 1.4; formation energies were 0.5 eV off for Schottky and Frenkel pairs, nearly all in halides, and a like calculation of neutral oxygen vacancies was 0.8 eV off."}}, "run_times": {"this_property": ["Our DFT code, r²SCAN single point (28 atoms, 18 k-points): 25 s on 4 vCPUs (Intel Xeon).", "Our DFT code, r²SCAN single point (28 atoms, 48 k-points): 15 s on 16 vCPUs (AMD EPYC).", "Our DFT code, r²SCAN single point with band energies, 4 runs (28 atoms): from 14 s (18 k-points, bands at 24 k-points) to 28 s (18 k-points, bands at 58 k-points) on 16 vCPUs, summing to 77 s.", "Our DFT code, HSE06 single point with band energies (28 atoms, 12 k-points, bands at 3 k-points): 4.4 min on 32 vCPUs (Intel Xeon).", "Our DFT code, r²SCAN DFPT Γ-point phonons, permittivity and Born charges with their ground state (28 atoms, 18 k-points, further k-points of its own for the field's response): 5.0 min on 16 vCPUs (Intel Xeon).", "pydefect, finite-size charge corrections, 21 runs: 1 to 5 s each on 4 vCPUs, summing to 53 s.", "Its runs, timed or not, include those on the perfect crystal, and any on an element, but not those behind its hull of competing phases."]}}